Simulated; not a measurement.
{"material": "Co(0001) on MgWO₄(010) (wolframite structure)", "family": "metal films on oxides and halides", "design": {"metal": "Co(0001)", "substrate": "MgWO4(010)"}, "interface": "Co(0001) on MgWO₄(010) (wolframite structure)", "metal_structure": "hcp", "model": "A clean film on a clean face, at 0 K. It is strained to a common cell with at least six of its atoms to a layer, and never to a smaller one or a multiple of that, even where the two lattices match, so it usually meets the face at many different sites. The work of adhesion is the work to part them, or twice the metal's surface energy if that is less. The contact angle follows from it by the Young–Dupré equation.", "method": "r²SCAN+rVV10 with PAW at 450 eV, in the DFT code. The learned potential PET-MAD searched for the face's reconstruction and the film's placing, and DFT relaxed the lowest that it found, with the ceramic's lower half held and the film's outer layers rigid. There is no dipole correction. Each material's crystal and surface energy, and an insulator's band edges, were calculated once beforehand, and aren't among this design's timed runs.", "check_against_measurements": {"summary": "The work of adhesion was compared with published wetting, mostly read at second hand (Harding 1970, Ogino 1973, Li 1992, Gladkikh 2015, and others). Nearly all is of liquid drops, whose works were divided by 0.78, the median ratio of the liquids' measured tensions to the calculated surface energies. On 46 pairs, changes were 0.73 J/m² off, against 0.84 for predicting none, but changes of substrate alone were no better than predicting none, and Fe, Co and Ni on silica came out about 1 J/m² too low. So the least change is supported only for a change of metal. A single contact angle, fitted to all pairs, does better, at 0.60. Pairs that reacted in the laboratory were left out, though some are allowed here, such as Ti on MgO. The angle was not scored, and the height and the barrier are unchecked. Three pairs that were found later, on Y₂O₃ and BaTiO₃, were missed by 0.4 to 0.6 J/m², and leave those figures nearly as they are. Only 16 of the listed crystals were compared, so the rest are unchecked, as are films of Sb, Bi and compounds.", "properties": {"work of adhesion": {"bar": "missed, with an error in a change of 0.73 J/m² where at most 0.45 was allowed, and 73% of signs right where 80% were needed", "least_change_taken_as_resolved": "0.8 J/m²"}}, "failed": {"a work of adhesion's change between two substrates": "an error in a change of 0.68 J/m², against a bar of 0.45 and 0.60 for predicting no change"}}, "warnings": ["A barrier below about 1 eV may be no barrier at all, since r²SCAN's Fermi level stops near its own conduction edge, which lies up to 0.8 eV below HSE06's.", "The pair was screened for reactions by a potential with no spin, which can miss this metal's.", "There is no Hubbard U, and no spin unless the metal is a magnet, so electrons that pass to the oxide's cations are poorly described."], "work_of_adhesion_J_per_m2": 0.8, "work_to_part_J_per_m2": 0.8, "work_to_part_before_sides_relax_J_per_m2": 1.06, "work_to_part_by_PET_MAD_J_per_m2": 0.72, "given_back_as_sides_relax_J_per_m2": {"film": 0.12, "ceramic": 0.14}, "contact_angle_degrees": 133, "metal_surface_energy_J_per_m2": 2.55, "ceramic_surface_energy_mean_of_both_faces_J_per_m2": 0.84, "first_layer_above_highest_ceramic_atom_angstrom": 2.09, "first_layer_to_nearest_ceramic_atom": {"Co–O": {"least_angstrom": 2.07, "mean_angstrom": 2.53, "film_atoms": 13, "film_atoms_near_the_least": 6, "near_means_within_angstrom": 0.35}, "Co–Mg": {"least_angstrom": 2.71, "mean_angstrom": 3.2, "film_atoms": 13, "film_atoms_near_the_least": 4, "near_means_within_angstrom": 0.35}, "Co–W": {"least_angstrom": 3.4, "mean_angstrom": 3.81, "film_atoms": 13, "film_atoms_near_the_least": 7, "near_means_within_angstrom": 0.35}}, "in_the_top_angstrom_of_a_cell_of_the_bare_face": "2 O and 1 Mg", "area_angstrom2": 68.8, "film_principal_strains": [0.0416, -0.0345], "angle_as_laid_between_film_shortest_in_plane_bond_and_face_shortest_repeat_degrees": 8.6, "k_mesh": [4, 3, 1], "electron_barrier_with_HSE06_edges_eV": 0.75, "ceramic_HSE06_gap_on_its_mesh_eV": 4.88, "barrier_range_over_the_middle_atoms_eV": 0.17, "barrier_definition": "The bulk's HSE06 conduction edge, lined up on the electrostatic potential at the slab's middle atoms, less the slab's r²SCAN+rVV10 Fermi level. The range is the span of those atoms' line-ups. That span is between single sites of a thin, relaxed slab, and isn't the mean's error. In 173 test designs the innermost atoms alone moved the mean by at most about 0.25 eV.", "bulk_HSE06_and_r2SCAN_edges_seconds_on_16_CPUs": 31, "crystals": ["MgWO₄ is indexed in P2/c, with a = 4.668 Å, b = 5.663 Å, c = 4.911 Å, β = 90.5°, as DFT relaxed it. It started from the Crystallography Open Database's entry 9013903, which PET-MAD relaxed first."], "structure_relaxed_by_PET_MAD": {"cell_angstrom": [[-4.872, -4.668, 0.0], [4.987, -9.337, 0.0], [0.0, 0.0, 28.866]], "elements": ["O", "O", "O", "O", "O", "O", "Mg", "Mg", "Mg", "W", "W", "W", "O", "O", "O", "O", "O", "O", "O", "O", "O", "O", "O", "O", "W", "W", "W", "Mg", "Mg", "Mg", "O", "O", "O", "O", "O", "O", "O", "O", "O", "O", "O", "O", "Mg", "Mg", "Mg", "W", "W", "W", "O", "O", "O", "O", "O", "O", "O", "O", "O", "O", "O", "O", "W", "W", "W", "Mg", "Mg", "Mg", "O", "O", "O", "O", "O", "O", "Co", "Co", "Co", "Co", "Co", "Co", "Co", "Co", "Co", "Co", "Co", "Co", "Co", "Co", "Co", "Co", "Co", "Co", "Co", "Co", "Co", "Co", "Co", "Co", "Co", "Co", "Co", "Co", "Co", "Co", "Co", "Co", "Co", "Co", "Co", "Co", "Co", "Co", "Co", "Co", "Co", "Co", "Co", "Co", "Co", "Co", "Co", "Co", "Co", "Co", "Co", "Co"], "positions_angstrom": [[-2.027, -8.118, 5.506], [-2.065, -3.45, 5.506], [2.884, -8.118, 5.506], [-0.29, -5.864, 5.5], [-0.328, -1.196, 5.5], [-0.251, -10.532, 5.5], [1.279, -4.656, 6.029], [-3.632, -4.656, 6.029], [1.317, -9.325, 6.029], [-1.159, -6.986, 6.571], [-1.197, -2.318, 6.571], [-1.121, -11.654, 6.571], [0.312, -3.357, 7.076], [0.388, -12.694, 7.076], [0.35, -8.025, 7.076], [-2.674, -5.964, 7.076], [2.275, -10.632, 7.076], [2.237, -5.964, 7.076], [-0.244, -5.981, 8.261], [-0.282, -1.312, 8.261], [-0.205, -10.649, 8.261], [-2.093, -8.019, 8.265], [-2.131, -3.351, 8.265], [2.818, -8.019, 8.265], [-3.622, -7.005, 8.715], [1.326, -11.674, 8.715], [1.288, -7.005, 8.715], [-1.151, -9.337, 9.537], [-1.189, -4.668, 9.537], [3.759, -9.337, 9.537], [-2.893, -5.802, 9.818], [2.056, -10.47, 9.818], [2.017, -5.802, 9.818], [0.514, -3.535, 9.818], [0.591, -12.871, 9.818], [0.552, -8.203, 9.818], [-1.905, -8.21, 11.213], [-1.93, -3.534, 11.221], [2.995, -8.205, 11.211], [-0.435, -5.818, 11.224], [-0.467, -1.131, 11.221], [-0.395, -10.473, 11.203], [1.252, -4.66, 11.426], [-3.633, -4.678, 11.424], [1.305, -9.341, 11.45], [-1.168, -7.023, 12.314], [-1.2, -2.329, 12.314], [3.731, -6.995, 12.291], [0.346, -3.353, 12.786], [0.403, -12.706, 12.735], [0.363, -8.041, 12.817], [-2.713, -5.982, 12.779], [2.24, -10.654, 12.776], [2.189, -5.967, 12.738], [-0.24, -5.954, 13.939], [-0.296, -1.319, 13.988], [-0.249, -10.676, 13.94], [-2.052, -8.017, 13.971], [-2.116, -3.358, 13.954], [2.802, -8.018, 13.96], [1.27, -2.315, 14.395], [1.28, -11.746, 14.346], [1.324, -6.908, 14.371], [-1.04, -9.278, 15.128], [-1.155, -4.639, 15.074], [3.672, -9.376, 15.123], [-2.757, -5.877, 15.573], [1.946, -10.548, 15.545], [2.131, -5.755, 15.509], [0.494, -3.472, 15.58], [0.548, -12.926, 15.512], [0.566, -7.916, 15.746], [0.515, -15.698, 17.629], [0.277, -18.108, 17.395], [-0.984, -11.775, 17.597], [-1.335, -14.288, 17.701], [-1.68, -16.819, 17.602], [-2.124, -19.412, 17.389], [-2.456, -7.855, 17.624], [-2.802, -10.297, 17.419], [-3.224, -12.856, 17.47], [-3.483, -15.284, 17.429], [0.879, -13.172, 17.414], [-5.126, -11.471, 17.475], [-0.612, -9.327, 17.706], [0.132, -14.336, 19.454], [-0.267, -16.935, 19.442], [-1.484, -10.455, 19.453], [-1.829, -12.909, 19.45], [-2.173, -15.502, 19.477], [-2.548, -18.022, 19.371], [2.012, -15.806, 19.462], [-3.374, -9.038, 19.406], [-3.706, -11.481, 19.41], [-3.998, -14.022, 19.453], [0.486, -11.839, 19.401], [-0.628, -19.402, 19.292], [-1.058, -7.867, 19.462], [0.589, -15.715, 21.363], [0.232, -18.229, 21.363], [-0.954, -11.765, 21.363], [-1.311, -14.279, 21.363], [-1.669, -16.792, 21.363], [-2.026, -19.306, 21.363], [-2.498, -7.815, 21.363], [-2.855, -10.329, 21.363], [-3.212, -12.842, 21.363], [-3.569, -15.356, 21.363], [0.946, -13.202, 21.363], [-5.112, -11.406, 21.363], [-0.597, -9.252, 21.363], [0.075, -14.398, 23.366], [-0.282, -16.912, 23.366], [-1.469, -10.448, 23.366], [-1.826, -12.962, 23.366], [-2.183, -15.476, 23.366], [-2.54, -17.99, 23.366], [1.975, -15.835, 23.366], [-3.369, -9.012, 23.366], [-3.726, -11.526, 23.366], [-4.083, -14.039, 23.366], [0.432, -11.885, 23.366], [-0.64, -19.426, 23.366], [-1.112, -7.935, 23.366]]}, "structure_relaxed_by_DFT": {"cell_angstrom": [[-4.872, -4.668, 0.0], [4.987, -9.337, 0.0], [0.0, 0.0, 28.866]], "elements": ["O", "O", "O", "O", "O", "O", "Mg", "Mg", "Mg", "W", "W", "W", "O", "O", "O", "O", "O", "O", "O", "O", "O", "O", "O", "O", "W", "W", "W", "Mg", "Mg", "Mg", "O", "O", "O", "O", "O", "O", "O", "O", "O", "O", "O", "O", "Mg", "Mg", "Mg", "W", "W", "W", "O", "O", "O", "O", "O", "O", "O", "O", "O", "O", "O", "O", "W", "W", "W", "Mg", "Mg", "Mg", "O", "O", "O", "O", "O", "O", "Co", "Co", "Co", "Co", "Co", "Co", "Co", "Co", "Co", "Co", "Co", "Co", "Co", "Co", "Co", "Co", "Co", "Co", "Co", "Co", "Co", "Co", "Co", "Co", "Co", "Co", "Co", "Co", "Co", "Co", "Co", "Co", "Co", "Co", "Co", "Co", "Co", "Co", "Co", "Co", "Co", "Co", "Co", "Co", "Co", "Co", "Co", "Co", "Co", "Co", "Co", "Co"], "positions_angstrom": [[-2.027, -8.118, 5.506], [-2.065, -3.45, 5.506], [2.884, -8.118, 5.506], [-0.29, -5.864, 5.5], [-0.328, -1.196, 5.5], [-0.251, -10.532, 5.5], [1.279, -4.656, 6.029], [-3.632, -4.656, 6.029], [1.317, -9.325, 6.029], [-1.159, -6.986, 6.571], [-1.197, -2.318, 6.571], [-1.121, -11.654, 6.571], [0.312, -3.357, 7.076], [0.388, -12.694, 7.076], [0.35, -8.025, 7.076], [-2.674, -5.964, 7.076], [2.275, -10.632, 7.076], [2.237, -5.964, 7.076], [-0.244, -5.981, 8.261], [-0.282, -1.312, 8.261], [-0.205, -10.649, 8.261], [-2.093, -8.019, 8.265], [-2.131, -3.351, 8.265], [2.818, -8.019, 8.265], [-3.622, -7.005, 8.715], [1.326, -11.674, 8.715], [1.288, -7.005, 8.715], [-1.151, -9.337, 9.537], [-1.189, -4.668, 9.537], [3.759, -9.337, 9.537], [-2.893, -5.802, 9.818], [2.056, -10.47, 9.818], [2.017, -5.802, 9.818], [0.514, -3.535, 9.818], [0.591, -12.871, 9.818], [0.552, -8.203, 9.818], [-1.911, -8.209, 11.194], [-1.934, -3.535, 11.197], [3.006, -8.212, 11.189], [-0.439, -5.813, 11.195], [-0.465, -1.139, 11.2], [-0.393, -10.477, 11.189], [1.262, -4.674, 11.466], [-3.632, -4.68, 11.462], [1.31, -9.348, 11.466], [-1.17, -7.015, 12.302], [-1.199, -2.339, 12.305], [3.744, -7.011, 12.288], [0.34, -3.362, 12.751], [0.419, -12.7, 12.714], [0.37, -8.04, 12.738], [-2.708, -5.989, 12.757], [2.244, -10.661, 12.746], [2.198, -5.999, 12.719], [-0.256, -5.991, 13.93], [-0.295, -1.32, 13.967], [-0.233, -10.674, 13.947], [-2.071, -8.043, 13.947], [-2.109, -3.379, 13.936], [2.841, -8.044, 13.941], [1.257, -2.343, 14.387], [1.312, -11.715, 14.354], [1.3, -7.008, 14.355], [-1.137, -9.345, 15.12], [-1.171, -4.682, 15.082], [3.733, -9.363, 15.142], [-2.804, -5.918, 15.577], [2.069, -10.58, 15.527], [2.054, -5.825, 15.476], [0.472, -3.488, 15.54], [0.567, -12.9, 15.478], [0.533, -8.128, 15.535], [0.502, -15.646, 17.754], [0.23, -18.112, 17.539], [-1.001, -11.703, 17.727], [-1.397, -14.203, 17.839], [-1.738, -16.771, 17.76], [-2.107, -19.292, 17.545], [-2.487, -7.758, 17.734], [-2.836, -10.258, 17.529], [-3.263, -12.796, 17.589], [-3.575, -15.291, 17.577], [0.842, -13.157, 17.55], [-5.147, -11.334, 17.713], [-0.594, -9.205, 17.796], [0.133, -14.282, 19.637], [-0.231, -16.844, 19.618], [-1.422, -10.334, 19.64], [-1.779, -12.829, 19.668], [-2.148, -15.418, 19.662], [-2.532, -17.945, 19.574], [2.029, -15.739, 19.595], [-3.33, -8.938, 19.554], [-3.653, -11.405, 19.545], [-3.976, -13.937, 19.598], [0.5, -11.781, 19.556], [-0.601, -19.295, 19.555], [-1.042, -7.819, 19.661], [0.552, -15.688, 21.65], [0.195, -18.202, 21.65], [-0.991, -11.738, 21.65], [-1.348, -14.252, 21.65], [-1.706, -16.766, 21.65], [-2.063, -19.28, 21.65], [-2.534, -7.788, 21.65], [-2.892, -10.302, 21.65], [-3.249, -12.816, 21.65], [-3.606, -15.329, 21.65], [0.909, -13.175, 21.65], [-5.149, -11.379, 21.65], [-0.634, -9.225, 21.65], [0.038, -14.372, 23.654], [-0.319, -16.886, 23.654], [-1.506, -10.422, 23.654], [-1.863, -12.935, 23.654], [-2.22, -15.449, 23.654], [-2.577, -17.963, 23.654], [1.938, -15.808, 23.654], [-3.406, -8.985, 23.654], [-3.763, -11.499, 23.654], [-4.12, -14.013, 23.654], [0.395, -11.858, 23.654], [-0.677, -19.399, 23.654], [-1.148, -7.908, 23.654]]}, "run_times": ["search of a film's placings with PET-MAD (124 atoms): 123 s on 16 vCPUs (AMD EPYC).", "r²SCAN+rVV10 relaxation of a slab (124 atoms): 686 s on 60 vCPUs (AMD EPYC).", "r²SCAN+rVV10 relaxation of a slab, 4 runs (52 to 72 atoms): 48 to 985 s each on 16 vCPUs (AMD EPYC, Intel Xeon).", "r²SCAN+rVV10 levels of a slab (124 atoms): 287 s on 60 vCPUs (Intel Xeon)."]}